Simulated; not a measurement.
{"formula": "Th2N2S", "space_group": "P-3m1", "property": "Seebeck coefficient against doping and temperature", "of": {"carriers": "holes"}, "method": {"name": "Boltzmann equation at a constant relaxation time, on r²SCAN's bands with spin–orbit coupling", "program": "The DFT code and BoltzTraP2 26.3.1", "known_error": "In our only tests with gaps over 1 eV in r²SCAN, on three oxides and TiCoSb, whose gaps reach 2.2 eV, it fell short of all 14 measured coefficients, typically by a third."}, "notes": ["BoltzTraP2 interpolated the bands from 165 k-points that symmetry leaves distinct, and misses further points near the edges by about 1 meV.", "Each mass is that of one parabolic band with as many holes and the same conductivity or Seebeck coefficient.", "While one sign of carrier conducts, the coefficient depends on how the relaxation time changes with energy, and not on its length. The second set of values has scattering in proportion to the density of states, which in doped crystals missed measurements by more, nearly always falling short, and sometimes had the wrong sign.", "The highest power factor is sought among the dopings of 10¹⁷ to 10²¹ per cm³ that give the coefficient the carriers' own sign, and leave the Fermi level within 0.5 eV of the gap.", "Doping only moves the Fermi level in the static crystal's bands, which is crude at 10²¹ per cm³. Phonon drag and polarons are left out, and whether the crystal can be so doped or so heated isn't calculated.", "The remaining notes are on the crystal's structure and ground state.", "The gap in r²SCAN is typically 20 to 30% too narrow, by our tests."], "caution": "Some of these results are doubtful; see the notes after them.", "values": {"net_doping_per_cm3": [1e+18, 1e+19, 1e+20, 1e+21], "seebeck_coefficient_microvolt_per_K": {"300 K": [640, 441, 244, 63], "600 K": [700, 502, 303, 110], "900 K": [734, 536, 337, 141]}, "seebeck_coefficient_with_scattering_by_density_of_states_microvolt_per_K": {"300 K": [627, 429, 235, 60], "600 K": [692, 494, 296, 102], "900 K": [723, 524, 326, 127]}, "seebeck_coefficient_by_axis_microvolt_per_K": {"a": {"300 K": [640, 442, 244, 63], "600 K": [700, 501, 303, 109], "900 K": [733, 535, 336, 139]}, "c": {"300 K": [634, 436, 243, 83], "600 K": [724, 527, 331, 151], "900 K": [813, 617, 421, 249]}}, "conductivity_over_relaxation_time_1e18_per_ohm_m_s": {"300 K": [0.025, 0.25, 2.5, 25], "600 K": [0.025, 0.25, 2.5, 24], "900 K": [0.024, 0.24, 2.4, 23]}, "conductivity_over_relaxation_time_by_axis_1e18_per_ohm_m_s": {"a": {"300 K": [0.037, 0.37, 3.7, 37], "600 K": [0.037, 0.37, 3.7, 36], "900 K": [0.036, 0.36, 3.5, 34]}, "c": {"300 K": [0.00072, 0.0072, 0.07, 0.79], "600 K": [0.00077, 0.0077, 0.077, 0.89], "900 K": [0.00094, 0.0094, 0.095, 1.1]}}, "undoped_seebeck_coefficient_microvolt_per_K": {"900 K": -93}, "undoped_seebeck_coefficient_with_scattering_by_density_of_states_microvolt_per_K": {"900 K": -702}, "undoped_seebeck_coefficient_by_axis_microvolt_per_K": {"a": {"900 K": 65}, "c": {"900 K": -998}}, "undoped_conductivity_over_relaxation_time_1e18_per_ohm_m_s": {"900 K": 0.00027}, "undoped_conductivity_over_relaxation_time_by_axis_1e18_per_ohm_m_s": {"a": {"900 K": 0.00035}, "c": {"900 K": 0.00012}}, "undoped_carriers_of_each_sign_per_cm3": {"900 K": 5000000000000000.0}, "fermi_level_below_the_valence_band_top_eV": {"300 K": [-0.13, -0.07, -0.01, 0.12], "600 K": [-0.31, -0.19, -0.07, 0.11], "900 K": [-0.5, -0.32, -0.14, 0.09]}, "conductivity_mass_in_electron_masses": {"300 K": [1.1, 1.1, 1.1, 1.1], "600 K": [1.1, 1.1, 1.1, 1.2], "900 K": [1.2, 1.2, 1.2, 1.2]}, "seebeck_mass_in_electron_masses": {"300 K": [3.1, 3.1, 3.0, 2.2], "600 K": [2.5, 2.5, 2.4, 2.0], "900 K": [2.1, 2.1, 2.1, 1.9]}, "highest_power_factor_over_relaxation_time_1e10_W_per_m_K2_s": {"300 K": 17, "600 K": 34, "900 K": 48}, "doping_at_that_power_factor_per_cm3": {"300 K": 3e+20, "600 K": 5e+20, "900 K": 7e+20}, "seebeck_coefficient_at_that_power_factor_microvolt_per_K": {"300 K": 166, "600 K": 169, "900 K": 173}, "gap_of_these_bands_eV": 1.68}, "structure": {"cell": {"a": 4.017, "c": 6.953}, "sites": [["Th", "2d", "1/3", "2/3", 0.2887], ["N", "2d", "1/3", "2/3", 0.6304], ["S", "1a", 0, 0, 0]], "relaxed_in": "r²SCAN", "starting_structure": "a calculated one from the Materials Project"}, "ground_state": {"method": "r²SCAN", "program": "dft", "energy_above_hull_meV_per_atom": 0, "magnetic_order": "none"}, "notes_on_the_results": {"notes": ["The bands have a gap of 1.68 eV, against a gap of 1.73 eV without spin–orbit coupling. r²SCAN puts empty f bands too low and filled ones too high, so these results would be unreliable if the narrow f bands of Th lay near a band edge, which this calculation doesn't tell.", "Within 0.3 eV of their top, the valence bands have maxima at H (2 valleys). Valleys with a barrier of under 15 meV between them count as one.", "The undoped values hang on the gap, and the coefficient above all on the assumption that electrons and holes have the same relaxation time. At 900 K they hold only for a perfect crystal, since a real one's defects can outnumber so few carriers. At 900 K the coefficient can be tens of μV/K off, since the sums count no state over 18 kT from the Fermi level. At 300 and 600 K the gap is too wide for the sums to give them.", "The values without an axis are for grains of all orientations side by side. It can conduct under 5% as well along c as it does at best, so the coefficient there is of little use."]}, "run_times": {"this_property": ["r²SCAN+SOC single point with band energies, 2 runs (5 atoms, 144 k-points): 14 s (bands at 32 k-points) and 16 s (bands at 54 k-points) on 4 vCPUs (Intel Xeon).", "r²SCAN+SOC single point with band energies (5 atoms, 144 k-points, bands at 115 k-points): 13 s on 16 vCPUs (AMD EPYC).", "BoltzTraP2, band interpolation and Boltzmann transport (5 atoms, 5 bands, 165 irreducible k-points): 6 s on 4 vCPUs (AMD EPYC).", "BoltzTraP2, band interpolation and search for valleys (5 atoms, 5 bands, 165 irreducible k-points): 3 s on 4 vCPUs (AMD EPYC).", "Together these used 6.1 vCPU-minutes."]}}